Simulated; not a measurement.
{"material": "amorphous Al₂O₃ on InGaAs₂", "family": "amorphous oxides melted in DFT on cubic channels", "design": {"channel": "InGaAs2", "host": "Al", "guest": null, "share": 0.1, "nitrogen": 0}, "what": "one periodic stack of amorphous Al₂O₃ and InGaAs₂(001), with two interfaces", "formula": "Al68Ga24In24As40O114", "method": "A stack is periodic, with two abrupt interfaces on InGaAs₂(001), and has no native oxide, interlayer, hydrogen or fixed charge. Both of the channel's faces end in Ga and In. The insulator has just enough extra anions to take the electrons of the faces' cut bonds. The channel is an unstrained, ordered cell of eight atoms, and not a random alloy. The insulator was first melted and quenched between the faces by the learned potential PET-MAD. It was melted again by Langevin dynamics in r²SCAN (420 eV, Γ point, steps of 3 fs, every mass set to 25 u), for 3.6 ps at 4500 K, and cooled over 8.1 ps. The channel was held as the potential had left it, and its outer three planes were freed below 1100 K. Then r²SCAN relaxed it for up to about eight steps at one k-point, with the channel's inner planes held, and lined up the two sides by the potentials at their atoms. The insulator's edges are medians over 6 cells of the glass alone, which PET-MAD quenched and r²SCAN relaxed. They are from PBE0 with 1/ε∞ of exact exchange, in one snapshot of PET-MAD's zero-point and 300 K vibrations. The channel's edges are HSE06's at r²SCAN's lattice, with the valence edge raised as spin–orbit coupling raises r²SCAN's. The code is our DFT code, but for the channel's lattice and spin–orbit shift and the glass's ε∞, which are VASP's.", "check_against_measurements": {"summary": "This method failed its check, on eight pairs whose measured values were already known, all by internal photoemission in one group. The insulator's conduction edge over the channel's valence edge was 0.46 eV off about its mean miss (root mean square), where 0.35 was asked. The same stacks gave about 0.6 without the DFT melt, and one value for every pair would give 0.22. The edge lay 0.4 eV too low on silicon, on average, with ZrO₂'s 0.9 eV too low, and 0.4 eV too high on Ge and GaAs. Barriers for holes weren't scored. The channel's gap, which the barrier for electrons subtracts, is unchecked, as are the density, the permittivity and the bonds.", "properties": {}}, "caveats": ["The channel's faces keep much of the shape that the potential gave them. In trials, about three quarters of silicon's bonds to the insulator outlasted the DFT melt, and a third of Ge's and GaAs's. A silica-rich glass may melt only in part, as half or more of a silica layer's bonds outlasted it too.", "A stack has a gap if r²SCAN gives it over 0.3 eV at its one k-point. The others are averaged in, and the mean is unsound if they are the majority.", "By our own rule, a cell is partly crystallised if its cations' strongest Bragg peak is over half a perfect crystal's. Glassy ones have 0.15 to 0.4 of it, and some lie between.", "The hybrid's gaps of these glasses can miss those of real films by about 2 eV either way. Silica's is 9.9 eV against a measured 8.9 (Afanas'ev and Stesmans, 2000)."], "against_photoemission": "In this design's mean, the insulator's conduction edge over the channel's valence edge is within 0.1 eV of one group's measured value, and the barrier for holes is 1.15 eV above what follows from that group's gap of the insulator. Without the DFT melt, the insulator's conduction edge over the channel's valence edge is 0.13 eV above one group's measured value, and the barrier for holes is 1.07 eV above what follows from that group's gap of the insulator.", "this_stack": {"electron_barrier_ev": 3.543, "hole_barrier_ev": 3.186, "r2scan_gap_at_one_k_point_ev": 1.222}, "mean_of_all_stacks": {"electron_barrier_ev": 2.981, "hole_barrier_ev": 3.748, "percent_with_a_gap": 100.0}, "partly_crystallised": false, "strongest_bragg_peak_of_the_cations": 0.157, "mean_atom_of_the_channel_faces": {"bonds_to_insulator_anions": 2.25, "bonds_to_insulator_cations": 0.312, "bonds_along_the_face": 0.0, "share_with_under_four_bonds": 0.0}, "largest_force_left_ev_angstrom": 0.031, "without_the_dft_melt": {"electron_barrier_ev": 2.936, "hole_barrier_ev": 3.794}, "share_of_face_bonds_that_outlasted_the_dft_melt": 0.25, "share_of_insulator_bonds_that_outlasted_it": 0.09, "oxygen_oxygen_bonds": 0, "structure_from_learned_potential": {"lattice_angstrom": [[11.782, 0.0, 0.0], [0.0, 11.782, 0.0], [0.0, 0.0, 32.118]], "sites_fractional": [["Ga", 0.0419, 0.0172, 0.4534], ["In", 0.2678, 0.2577, 0.4629], ["Ga", 0.0051, 0.4992, 0.4455], ["In", 0.277, 0.7801, 0.4619], ["Ga", 0.4925, 0.996, 0.4524], ["In", 0.8689, 0.269, 0.4757], ["Ga", 0.4758, 0.4686, 0.4406], ["In", 0.7594, 0.7585, 0.4699], ["As", 0.1205, 0.3596, 0.4102], ["As", 0.3893, 0.1343, 0.4107], ["As", 0.126, 0.8693, 0.4112], ["As", 0.3803, 0.6327, 0.4125], ["As", 0.6332, 0.3586, 0.4167], ["As", 0.8948, 0.1264, 0.4152], ["As", 0.6197, 0.864, 0.4157], ["As", 0.8853, 0.6418, 0.412], ["Ga", 0.0021, 0.2475, 0.3648], ["In", 0.2537, 0.0064, 0.3669], ["Ga", 0.0024, 0.7526, 0.3655], ["In", 0.2463, 0.4985, 0.3668], ["Ga", 0.5092, 0.2553, 0.3667], ["In", 0.7473, 0.9983, 0.3694], ["Ga", 0.5038, 0.7475, 0.3663], ["In", 0.7483, 0.5016, 0.3692], ["As", 0.1151, 0.125, 0.321], ["As", 0.385, 0.375, 0.321], ["As", 0.1151, 0.625, 0.321], ["As", 0.385, 0.875, 0.321], ["As", 0.6151, 0.125, 0.321], ["As", 0.885, 0.375, 0.321], ["As", 0.6151, 0.625, 0.321], ["As", 0.885, 0.875, 0.321], ["Ga", 0.0, 0.0, 0.2751], ["In", 0.25, 0.25, 0.2751], ["Ga", 0.0, 0.5, 0.2751], ["In", 0.25, 0.75, 0.2751], ["Ga", 0.5, 0.0, 0.2751], ["In", 0.75, 0.25, 0.2751], ["Ga", 0.5, 0.5, 0.2751], ["In", 0.75, 0.75, 0.2751], ["As", 0.1151, 0.375, 0.2293], ["As", 0.385, 0.125, 0.2293], ["As", 0.1151, 0.875, 0.2293], ["As", 0.385, 0.625, 0.2293], ["As", 0.6151, 0.375, 0.2293], ["As", 0.885, 0.125, 0.2293], ["As", 0.6151, 0.875, 0.2293], ["As", 0.885, 0.625, 0.2293], ["Ga", 0.0, 0.25, 0.1834], ["In", 0.25, 0.0, 0.1834], ["Ga", 0.0, 0.75, 0.1834], ["In", 0.25, 0.5, 0.1834], ["Ga", 0.5, 0.25, 0.1834], ["In", 0.75, 0.0, 0.1834], ["Ga", 0.5, 0.75, 0.1834], ["In", 0.75, 0.5, 0.1834], ["As", 0.1151, 0.125, 0.1376], ["As", 0.385, 0.375, 0.1376], ["As", 0.1151, 0.625, 0.1376], ["As", 0.385, 0.875, 0.1376], ["As", 0.6151, 0.125, 0.1376], ["As", 0.885, 0.375, 0.1376], ["As", 0.6151, 0.625, 0.1376], ["As", 0.885, 0.875, 0.1376], ["Ga", 0.9938, 0.0066, 0.0896], ["In", 0.2417, 0.2558, 0.0909], ["Ga", 0.9968, 0.5049, 0.0925], ["In", 0.2421, 0.7579, 0.0906], ["Ga", 0.4934, 0.0069, 0.0952], ["In", 0.7411, 0.2597, 0.0919], ["Ga", 0.4985, 0.5034, 0.0959], ["In", 0.7451, 0.7603, 0.0907], ["As", 0.1164, 0.3922, 0.0445], ["As", 0.3862, 0.1301, 0.0479], ["As", 0.1194, 0.8982, 0.0417], ["As", 0.3764, 0.6153, 0.0526], ["As", 0.6298, 0.4125, 0.0501], ["As", 0.8681, 0.1376, 0.0407], ["As", 0.6091, 0.9015, 0.0468], ["As", 0.8872, 0.6372, 0.0464], ["Ga", 0.9594, 0.3063, 0.0075], ["In", 0.2783, 0.0049, 0.9917], ["Ga", 0.0325, 0.7378, 0.0051], ["In", 0.2705, 0.4902, 0.992], ["Ga", 0.5052, 0.2808, 0.0168], ["In", 0.6969, 0.057, 0.9925], ["Ga", 0.4809, 0.7628, 0.0159], ["In", 0.7526, 0.5581, 0.9882], ["Al", 0.0063, 0.5573, 0.682], ["O", 0.1019, 0.4279, 0.741], ["Al", 0.5503, 0.4144, 0.7033], ["Al", 0.5249, 0.5953, 0.9348], ["Al", 0.1825, 0.0681, 0.7204], ["O", 0.3141, 0.3487, 0.8979], ["O", 0.1673, 0.1038, 0.4679], ["O", 0.0174, 0.0114, 0.5113], ["Al", 0.6601, 0.7825, 0.9379], ["Al", 0.4401, 0.4025, 0.8675], ["Al", 0.7948, 0.5833, 0.8095], ["O", 0.4929, 0.5473, 0.679], ["Al", 0.189, 0.7628, 0.5708], ["Al", 0.8559, 0.5332, 0.5245], ["O", 0.9295, 0.4078, 0.8779], ["O", 0.2502, 0.2159, 0.5295], ["O", 0.9055, 0.0643, 0.6892], ["O", 0.7897, 0.4719, 0.6456], ["O", 0.8012, 0.6945, 0.846], ["O", 0.9235, 0.0705, 0.9203], ["O", 0.2283, 0.5309, 0.6474], ["O", 0.7331, 0.623, 0.51], ["O", 0.6752, 0.496, 0.7217], ["Al", 0.9283, 0.168, 0.7273], ["O", 0.382, 0.1263, 0.9387], ["O", 0.9496, 0.6577, 0.5202], ["O", 0.9995, 0.2639, 0.9525], ["Al", 0.6589, 0.3697, 0.5546], ["Al", 0.8849, 0.4275, 0.6059], ["O", 0.7587, 0.6847, 0.668], ["O", 0.7229, 0.9022, 0.6179], ["O", 0.1709, 0.6599, 0.9862], ["O", 0.1729, 0.0607, 0.9363], ["Al", 0.8942, 0.3526, 0.9273], ["Al", 0.8344, 0.0072, 0.639], ["O", 0.4758, 0.1403, 0.777], ["O", 0.7878, 0.6648, 0.7612], ["Al", 0.3466, 0.5001, 0.6808], ["O", 0.5137, 0.3677, 0.7565], ["Al", 0.6042, 0.8099, 0.6108], ["O", 0.1827, 0.7436, 0.5139], ["Al", 0.9561, 0.4221, 0.7587], ["Al", 0.6053, 0.6215, 0.5394], ["O", 0.0751, 0.9659, 0.7407], ["O", 0.9361, 0.5199, 0.8014], ["O", 0.7523, 0.1297, 0.6393], ["Al", 0.29, 0.726, 0.9583], ["O", 0.8759, 0.8503, 0.8858], ["Al", 0.8231, 0.9782, 0.9032], ["O", 0.8734, 0.3079, 0.7305], ["O", 0.7123, 0.9323, 0.94], ["O", 0.1393, 0.3559, 0.5841], ["Al", 0.8386, 0.8063, 0.7566], ["Al", 0.4939, 0.6742, 0.8566], ["O", 0.358, 0.836, 0.986], ["O", 0.3411, 0.8126, 0.5667], ["O", 0.905, 0.8273, 0.7093], ["O", 0.8821, 0.0899, 0.7738], ["O", 0.3156, 0.4924, 0.7371], ["O", 0.7566, 0.3145, 0.9073], ["O", 0.3883, 0.3442, 0.9824], ["Al", 0.6355, 0.3369, 0.938], ["O", 0.0235, 0.6844, 0.6527], ["O", 0.1217, 0.5287, 0.4802], ["Al", 0.2069, 0.0087, 0.8204], ["Al", 0.0213, 0.2127, 0.8384], ["O", 0.0409, 0.8346, 0.5686], ["O", 0.3862, 0.3988, 0.4803], ["O", 0.8835, 0.0452, 0.586], ["Al", 0.4429, 0.3894, 0.5314], ["O", 0.4767, 0.9147, 0.7502], ["O", 0.6911, 0.2286, 0.8129], ["O", 0.0098, 0.4657, 0.6378], ["O", 0.2731, 0.2049, 0.6257], ["O", 0.629, 0.6667, 0.5935], ["O", 0.6783, 0.2896, 0.5995], ["O", 0.9425, 0.9, 0.641], ["O", 0.3813, 0.6067, 0.9538], ["O", 0.6604, 0.3173, 0.6868], ["O", 0.0314, 0.3102, 0.7981], ["Al", 0.7027, 0.6385, 0.7169], ["Al", 0.787, 0.3387, 0.8517], ["O", 0.1263, 0.0678, 0.577], ["O", 0.3415, 0.6889, 0.8553], ["O", 0.9014, 0.507, 0.7156], ["Al", 0.4702, 0.6979, 0.6872], ["O", 0.3375, 0.9095, 0.9005], ["O", 0.9826, 0.7156, 0.9514], ["O", 0.3598, 0.3963, 0.5743], ["O", 0.883, 0.4448, 0.4796], ["Al", 0.1267, 0.1265, 0.5209], ["O", 0.9233, 0.861, 0.7981], ["O", 0.7327, 0.4567, 0.8264], ["Al", 0.1883, 0.6799, 0.666], ["Al", 0.7902, 0.179, 0.5873], ["O", 0.5886, 0.7021, 0.9788], ["O", 0.7433, 0.2743, 0.5206], ["O", 0.1432, 0.4794, 0.9382], ["O", 0.1014, 0.241, 0.8842], ["Al", 0.269, 0.2849, 0.5783], ["O", 0.1324, 0.0207, 0.6697], ["Al", 0.1338, 0.4935, 0.6063], ["O", 0.5458, 0.7256, 0.8112], ["O", 0.6158, 0.2231, 0.9762], ["O", 0.4063, 0.3553, 0.6808], ["Al", 0.7833, 0.4106, 0.698], ["Al", 0.2111, 0.0638, 0.6241], ["Al", 0.0977, 0.6195, 0.5197], ["O", 0.155, 0.475, 0.8558], ["O", 0.3251, 0.6816, 0.6913], ["O", 0.1162, 0.6271, 0.7115], ["O", 0.2783, 0.2873, 0.7811], ["O", 0.1999, 0.7306, 0.9141], ["Al", 0.804, 0.8471, 0.8341], ["O", 0.8065, 0.8524, 0.5323], ["Al", 0.2626, 0.8086, 0.8727], ["O", 0.5119, 0.1557, 0.6539], ["O", 0.0179, 0.2381, 0.5153], ["O", 0.7156, 0.8649, 0.7826], ["Al", 0.0497, 0.1412, 0.9259], ["Al", 0.0094, 0.5113, 0.8491], ["O", 0.4836, 0.7943, 0.6432], ["O", 0.0023, 0.6228, 0.8848], ["Al", 0.4092, 0.0397, 0.7443], ["Al", 0.8865, 0.7091, 0.9023], ["Al", 0.3978, 0.2712, 0.9345], ["Al", 0.6372, 0.22, 0.6462], ["Al", 0.3779, 0.4062, 0.7755], ["Al", 0.3826, 0.2095, 0.6649], ["Al", 0.7475, 0.6008, 0.6185], ["O", 0.9046, 0.281, 0.5925], ["O", 0.9668, 0.4651, 0.5574], ["O", 0.876, 0.2116, 0.8469], ["O", 0.2189, 0.7798, 0.6268], ["Al", 0.7901, 0.1182, 0.8175], ["O", 0.5012, 0.5359, 0.8823], ["O", 0.6934, 0.0885, 0.557], ["Al", 0.9115, 0.7623, 0.5565], ["Al", 0.1692, 0.3788, 0.8974], ["O", 0.5716, 0.8815, 0.5626], ["Al", 0.0063, 0.9809, 0.565], ["O", 0.7657, 0.4857, 0.57], ["O", 0.4005, 0.9003, 0.4865], ["O", 0.5971, 0.0718, 0.4814], ["O", 0.3342, 0.9888, 0.6257], ["O", 0.2946, 0.1029, 0.8509], ["O", 0.1457, 0.6117, 0.5725], ["Al", 0.9919, 0.9863, 0.7853], ["Al", 0.8944, 0.7605, 0.6534], ["O", 0.0871, 0.1864, 0.7304], ["Al", 0.0028, 0.9463, 0.6901], ["O", 0.7693, 0.6794, 0.9354], ["Al", 0.301, 0.0492, 0.9036], ["Al", 0.2608, 0.5747, 0.8349], ["Al", 0.3581, 0.1826, 0.8099], ["O", 0.1846, 0.8745, 0.835], ["Al", 0.0147, 0.3243, 0.5577], ["Al", 0.3525, 0.849, 0.6205], ["O", 0.3265, 0.1135, 0.7049], ["Al", 0.5614, 0.2596, 0.791], ["O", 0.8633, 0.4124, 0.9764], ["O", 0.5624, 0.4797, 0.5386], ["O", 0.534, 0.2724, 0.5352], ["O", 0.5809, 0.7262, 0.7234], ["Al", 0.7153, 0.944, 0.5622], ["Al", 0.1408, 0.2965, 0.7612], ["Al", 0.0958, 0.6291, 0.9309], ["O", 0.0692, 0.0744, 0.8209], ["O", 0.2709, 0.0511, 0.7731], ["O", 0.8568, 0.6955, 0.6007], ["O", 0.5071, 0.7021, 0.5141], ["O", 0.518, 0.3172, 0.9067], ["Al", 0.1836, 0.5558, 0.7499], ["O", 0.1752, 0.62, 0.7963], ["O", 0.7687, 0.9991, 0.85], ["Al", 0.5719, 0.8158, 0.7701], ["O", 0.6205, 0.4825, 0.9533], ["Al", 0.6258, 0.1685, 0.5183], ["Al", 0.4552, 0.8298, 0.5314], ["O", 0.555, 0.7311, 0.9034], ["O", 0.3695, 0.4786, 0.8229], ["O", 0.4567, 0.2875, 0.8299]]}, "structure_after_r2scan_melt": {"lattice_angstrom": [[11.782, 0.0, 0.0], [0.0, 11.782, 0.0], [0.0, 0.0, 32.118]], "sites_fractional": [["Ga", 0.9597, 0.0019, 0.4633], ["In", 0.2444, 0.2795, 0.4624], ["Ga", 0.0048, 0.4847, 0.4492], ["In", 0.2526, 0.8061, 0.4762], ["Ga", 0.4783, 0.007, 0.4586], ["In", 0.788, 0.2976, 0.458], ["Ga", 0.4545, 0.5033, 0.4547], ["In", 0.7563, 0.7445, 0.4792], ["As", 0.1213, 0.3693, 0.403], ["As", 0.3727, 0.1386, 0.4139], ["As", 0.1012, 0.8835, 0.4196], ["As", 0.3606, 0.6549, 0.4179], ["As", 0.6061, 0.3868, 0.4188], ["As", 0.8846, 0.1439, 0.4124], ["As", 0.621, 0.8736, 0.4217], ["As", 0.8865, 0.6343, 0.4197], ["Ga", 0.003, 0.2499, 0.3631], ["In", 0.2457, 0.001, 0.3689], ["Ga", 0.0022, 0.7529, 0.3694], ["In", 0.2562, 0.5124, 0.3663], ["Ga", 0.4997, 0.2512, 0.3678], ["In", 0.7487, 0.9973, 0.3709], ["Ga", 0.5046, 0.7569, 0.3704], ["In", 0.7518, 0.5036, 0.3701], ["As", 0.1151, 0.125, 0.321], ["As", 0.385, 0.375, 0.321], ["As", 0.1151, 0.625, 0.321], ["As", 0.385, 0.875, 0.321], ["As", 0.6151, 0.125, 0.321], ["As", 0.885, 0.375, 0.321], ["As", 0.6151, 0.625, 0.321], ["As", 0.885, 0.875, 0.321], ["Ga", 0.0, 0.0, 0.2751], ["In", 0.25, 0.25, 0.2751], ["Ga", 0.0, 0.5, 0.2751], ["In", 0.25, 0.75, 0.2751], ["Ga", 0.5, 0.0, 0.2751], ["In", 0.75, 0.25, 0.2751], ["Ga", 0.5, 0.5, 0.2751], ["In", 0.75, 0.75, 0.2751], ["As", 0.1151, 0.375, 0.2293], ["As", 0.385, 0.125, 0.2293], ["As", 0.1151, 0.875, 0.2293], ["As", 0.385, 0.625, 0.2293], ["As", 0.6151, 0.375, 0.2293], ["As", 0.885, 0.125, 0.2293], ["As", 0.6151, 0.875, 0.2293], ["As", 0.885, 0.625, 0.2293], ["Ga", 0.0, 0.25, 0.1834], ["In", 0.25, 0.0, 0.1834], ["Ga", 0.0, 0.75, 0.1834], ["In", 0.25, 0.5, 0.1834], ["Ga", 0.5, 0.25, 0.1834], ["In", 0.75, 0.0, 0.1834], ["Ga", 0.5, 0.75, 0.1834], ["In", 0.75, 0.5, 0.1834], ["As", 0.1151, 0.125, 0.1376], ["As", 0.385, 0.375, 0.1376], ["As", 0.1151, 0.625, 0.1376], ["As", 0.385, 0.875, 0.1376], ["As", 0.6151, 0.125, 0.1376], ["As", 0.885, 0.375, 0.1376], ["As", 0.6151, 0.625, 0.1376], ["As", 0.885, 0.875, 0.1376], ["Ga", 0.9974, 0.0033, 0.0886], ["In", 0.2352, 0.2608, 0.0888], ["Ga", 0.996, 0.5026, 0.0877], ["In", 0.2459, 0.7538, 0.087], ["Ga", 0.4946, 0.006, 0.0947], ["In", 0.7478, 0.2528, 0.0912], ["Ga", 0.4939, 0.5072, 0.092], ["In", 0.7494, 0.7577, 0.088], ["As", 0.1012, 0.3774, 0.037], ["As", 0.3764, 0.1236, 0.0497], ["As", 0.1248, 0.8864, 0.0363], ["As", 0.3785, 0.6186, 0.0418], ["As", 0.6105, 0.3874, 0.0481], ["As", 0.8753, 0.129, 0.0424], ["As", 0.6133, 0.8997, 0.0478], ["As", 0.8923, 0.6356, 0.0405], ["Ga", 0.9354, 0.2886, 0.9956], ["In", 0.2979, 0.9874, 0.9924], ["Ga", 0.0371, 0.733, 0.9923], ["In", 0.2446, 0.4944, 0.988], ["Ga", 0.485, 0.2628, 0.0102], ["In", 0.7022, 0.0505, 0.9953], ["Ga", 0.5038, 0.7572, 0.01], ["In", 0.7323, 0.5216, 0.996], ["Al", 0.7119, 0.8877, 0.7899], ["O", 0.8589, 0.8803, 0.7918], ["Al", 0.6241, 0.3786, 0.6772], ["Al", 0.3967, 0.3823, 0.9255], ["Al", 0.1095, 0.7952, 0.6388], ["O", 0.0393, 0.2655, 0.7943], ["O", 0.9887, 0.9475, 0.5195], ["O", 0.0072, 0.7892, 0.6794], ["Al", 0.5003, 0.5843, 0.8771], ["Al", 0.6063, 0.4883, 0.7959], ["Al", 0.166, 0.4729, 0.8773], ["O", 0.2634, 0.4786, 0.6491], ["Al", 0.8139, 0.2777, 0.5653], ["Al", 0.5833, 0.6357, 0.5297], ["O", 0.8392, 0.3941, 0.979], ["O", 0.3416, 0.1198, 0.5254], ["O", 0.8079, 0.4079, 0.7836], ["O", 0.5949, 0.4207, 0.627], ["O", 0.7653, 0.7884, 0.9126], ["O", 0.7859, 0.0306, 0.9403], ["O", 0.4778, 0.55, 0.5115], ["O", 0.099, 0.7106, 0.5138], ["O", 0.8017, 0.749, 0.6492], ["Al", 0.0304, 0.5757, 0.7556], ["O", 0.4318, 0.8984, 0.8717], ["O", 0.9865, 0.3705, 0.6376], ["O", 0.8925, 0.949, 0.8812], ["Al", 0.0393, 0.3616, 0.526], ["Al", 0.5366, 0.5638, 0.6219], ["O", 0.8918, 0.632, 0.733], ["O", 0.2588, 0.5568, 0.5563], ["O", 0.1594, 0.6472, 0.9674], ["O", 0.0128, 0.7747, 0.9354], ["Al", 0.8228, 0.2853, 0.9045], ["Al", 0.86, 0.0645, 0.6246], ["O", 0.5119, 0.4669, 0.9119], ["O", 0.5296, 0.7088, 0.9086], ["Al", 0.2476, 0.1983, 0.5606], ["O", 0.6004, 0.3404, 0.7762], ["Al", 0.2607, 0.0147, 0.6448], ["O", 0.2185, 0.8814, 0.538], ["Al", 0.9677, 0.9644, 0.7741], ["Al", 0.3701, 0.4617, 0.5367], ["O", 0.3104, 0.3876, 0.7343], ["O", 0.9872, 0.5177, 0.8084], ["O", 0.5562, 0.2132, 0.5828], ["Al", 0.5268, 0.0006, 0.8505], ["O", 0.7713, 0.1773, 0.6019], ["Al", 0.9146, 0.0874, 0.918], ["O", 0.3928, 0.2859, 0.6424], ["O", 0.5943, 0.0692, 0.8942], ["O", 0.0261, 0.7941, 0.5924], ["Al", 0.5277, 0.5743, 0.7216], ["Al", 0.3348, 0.7464, 0.6711], ["O", 0.4228, 0.8507, 0.9709], ["O", 0.8236, 0.7941, 0.5387], ["O", 0.0432, 0.8177, 0.8573], ["O", 0.6018, 0.8001, 0.7731], ["O", 0.4298, 0.4831, 0.5902], ["O", 0.0379, 0.0457, 0.8133], ["O", 0.4352, 0.2533, 0.8966], ["Al", 0.5644, 0.1952, 0.9201], ["O", 0.6278, 0.6054, 0.5809], ["O", 0.606, 0.6192, 0.6707], ["Al", 0.2548, 0.2447, 0.7235], ["Al", 0.5538, 0.898, 0.7349], ["O", 0.3524, 0.8925, 0.6481], ["O", 0.1607, 0.262, 0.5192], ["O", 0.4599, 0.9421, 0.5742], ["Al", 0.3321, 0.9747, 0.547], ["O", 0.6685, 0.9629, 0.8358], ["O", 0.2429, 0.1531, 0.7691], ["O", 0.5168, 0.0622, 0.6445], ["O", 0.3831, 0.3074, 0.5554], ["O", 0.2181, 0.696, 0.6332], ["O", 0.9698, 0.5617, 0.6568], ["O", 0.0967, 0.9129, 0.7514], ["O", 0.6312, 0.6929, 0.987], ["O", 0.0397, 0.4819, 0.5638], ["O", 0.683, 0.9774, 0.7442], ["Al", 0.3491, 0.4773, 0.8147], ["Al", 0.668, 0.4473, 0.8959], ["O", 0.5551, 0.1189, 0.4954], ["O", 0.2152, 0.4392, 0.8286], ["O", 0.0888, 0.6949, 0.7816], ["Al", 0.9026, 0.7926, 0.8932], ["O", 0.5146, 0.4284, 0.7068], ["O", 0.7953, 0.1818, 0.745], ["O", 0.6144, 0.8343, 0.61], ["O", 0.7169, 0.5871, 0.5097], ["Al", 0.0778, 0.8385, 0.5427], ["O", 0.2821, 0.8103, 0.8037], ["O", 0.1539, 0.3104, 0.6874], ["Al", 0.4953, 0.9157, 0.6342], ["Al", 0.7617, 0.5545, 0.5622], ["O", 0.3894, 0.3533, 0.9788], ["O", 0.1134, 0.4755, 0.4917], ["O", 0.2909, 0.0773, 0.9406], ["O", 0.9242, 0.223, 0.9422], ["Al", 0.1241, 0.574, 0.5325], ["O", 0.8704, 0.6227, 0.5872], ["Al", 0.277, 0.5122, 0.7051], ["O", 0.2647, 0.4513, 0.9209], ["O", 0.5677, 0.166, 0.974], ["O", 0.7488, 0.2319, 0.5188], ["Al", 0.2488, 0.3288, 0.6449], ["Al", 0.6439, 0.142, 0.6321], ["Al", 0.4724, 0.183, 0.5381], ["O", 0.0594, 0.0649, 0.9061], ["O", 0.4399, 0.1004, 0.8219], ["O", 0.1327, 0.942, 0.6554], ["O", 0.9278, 0.0037, 0.7196], ["O", 0.8265, 0.1553, 0.8776], ["Al", 0.1466, 0.714, 0.9161], ["O", 0.5553, 0.8451, 0.6834], ["Al", 0.1361, 0.1663, 0.8093], ["O", 0.7516, 0.0548, 0.6629], ["O", 0.8101, 0.0127, 0.4883], ["O", 0.9124, 0.654, 0.8648], ["Al", 0.2051, 0.086, 0.8981], ["Al", 0.0418, 0.6809, 0.8349], ["O", 0.4354, 0.9788, 0.7433], ["O", 0.6205, 0.5267, 0.8482], ["Al", 0.7455, 0.0193, 0.8824], ["Al", 0.9284, 0.5041, 0.8649], ["Al", 0.374, 0.2268, 0.8458], ["Al", 0.4503, 0.1735, 0.6763], ["Al", 0.7321, 0.3065, 0.754], ["Al", 0.3022, 0.5847, 0.61], ["Al", 0.8693, 0.7778, 0.5951], ["O", 0.8109, 0.4229, 0.5786], ["O", 0.9907, 0.122, 0.6342], ["O", 0.2028, 0.9687, 0.8636], ["O", 0.9648, 0.4308, 0.7335], ["Al", 0.801, 0.5082, 0.7396], ["O", 0.2284, 0.188, 0.8557], ["O", 0.9274, 0.3783, 0.4849], ["Al", 0.0445, 0.4338, 0.6852], ["Al", 0.9591, 0.3792, 0.7846], ["O", 0.3854, 0.6185, 0.7061], ["Al", 0.0441, 0.9243, 0.7001], ["O", 0.5842, 0.7784, 0.5191], ["O", 0.3863, 0.9201, 0.4921], ["O", 0.6868, 0.9887, 0.5475], ["O", 0.2619, 0.0633, 0.5915], ["O", 0.2792, 0.7831, 0.9043], ["O", 0.4218, 0.6694, 0.6271], ["Al", 0.0429, 0.9657, 0.8612], ["Al", 0.697, 0.0959, 0.5105], ["O", 0.5977, 0.2332, 0.6731], ["Al", 0.9065, 0.6794, 0.681], ["O", 0.4287, 0.2134, 0.733], ["Al", 0.4222, 0.8128, 0.918], ["Al", 0.3899, 0.0971, 0.7685], ["Al", 0.2914, 0.8553, 0.853], ["O", 0.1374, 0.6226, 0.8739], ["Al", 0.9403, 0.4942, 0.6073], ["Al", 0.1952, 0.7985, 0.7617], ["O", 0.1753, 0.2741, 0.6013], ["Al", 0.4557, 0.3586, 0.7539], ["O", 0.03, 0.4257, 0.8888], ["O", 0.8603, 0.9388, 0.5947], ["O", 0.3523, 0.4061, 0.4829], ["O", 0.2409, 0.78, 0.7112], ["Al", 0.8384, 0.9433, 0.5389], ["Al", 0.6543, 0.7568, 0.6557], ["Al", 0.0282, 0.2465, 0.6116], ["O", 0.2952, 0.1283, 0.6802], ["O", 0.8129, 0.4135, 0.8742], ["O", 0.747, 0.3975, 0.706], ["O", 0.9641, 0.2615, 0.5611], ["O", 0.67, 0.301, 0.9141], ["Al", 0.7832, 0.0591, 0.7174], ["O", 0.6615, 0.567, 0.7537], ["O", 0.7119, 0.5545, 0.9303], ["Al", 0.6682, 0.6969, 0.9332], ["O", 0.4034, 0.3336, 0.81], ["Al", 0.4809, 0.3402, 0.6028], ["Al", 0.5878, 0.8801, 0.5583], ["O", 0.4624, 0.5114, 0.7759], ["O", 0.1332, 0.5391, 0.7155], ["O", 0.3801, 0.5845, 0.8493]]}, "structure_after_r2scan": {"lattice_angstrom": [[11.782, 0.0, 0.0], [0.0, 11.782, 0.0], [0.0, 0.0, 32.118]], "sites_fractional": [["Ga", 0.9672, 0.9829, 0.4644], ["In", 0.2474, 0.2625, 0.461], ["Ga", 0.0074, 0.4661, 0.4509], ["In", 0.2585, 0.7827, 0.4743], ["Ga", 0.4833, 0.9871, 0.4577], ["In", 0.7856, 0.2867, 0.4595], ["Ga", 0.4599, 0.4827, 0.4553], ["In", 0.7586, 0.722, 0.4798], ["As", 0.1222, 0.3586, 0.4036], ["As", 0.379, 0.1265, 0.4151], ["As", 0.108, 0.8732, 0.4199], ["As", 0.3718, 0.6411, 0.4183], ["As", 0.612, 0.3753, 0.4175], ["As", 0.8886, 0.1317, 0.4139], ["As", 0.6264, 0.8617, 0.4211], ["As", 0.8904, 0.6231, 0.4205], ["Ga", 0.9965, 0.2433, 0.3631], ["In", 0.2438, 0.9981, 0.3692], ["Ga", 0.0002, 0.7485, 0.3692], ["In", 0.2542, 0.5072, 0.3671], ["Ga", 0.4991, 0.2467, 0.368], ["In", 0.7467, 0.9959, 0.3702], ["Ga", 0.5037, 0.753, 0.37], ["In", 0.7498, 0.5036, 0.3697], ["As", 0.1151, 0.125, 0.321], ["As", 0.385, 0.375, 0.321], ["As", 0.1151, 0.625, 0.321], ["As", 0.385, 0.875, 0.321], ["As", 0.6151, 0.125, 0.321], ["As", 0.885, 0.375, 0.321], ["As", 0.6151, 0.625, 0.321], ["As", 0.885, 0.875, 0.321], ["Ga", 0.0, 0.0, 0.2751], ["In", 0.25, 0.25, 0.2751], ["Ga", 0.0, 0.5, 0.2751], ["In", 0.25, 0.75, 0.2751], ["Ga", 0.5, 0.0, 0.2751], ["In", 0.75, 0.25, 0.2751], ["Ga", 0.5, 0.5, 0.2751], ["In", 0.75, 0.75, 0.2751], ["As", 0.1151, 0.375, 0.2293], ["As", 0.385, 0.125, 0.2293], ["As", 0.1151, 0.875, 0.2293], ["As", 0.385, 0.625, 0.2293], ["As", 0.6151, 0.375, 0.2293], ["As", 0.885, 0.125, 0.2293], ["As", 0.6151, 0.875, 0.2293], ["As", 0.885, 0.625, 0.2293], ["Ga", 0.0, 0.25, 0.1834], ["In", 0.25, 0.0, 0.1834], ["Ga", 0.0, 0.75, 0.1834], ["In", 0.25, 0.5, 0.1834], ["Ga", 0.5, 0.25, 0.1834], ["In", 0.75, 0.0, 0.1834], ["Ga", 0.5, 0.75, 0.1834], ["In", 0.75, 0.5, 0.1834], ["As", 0.1151, 0.125, 0.1376], ["As", 0.385, 0.375, 0.1376], ["As", 0.1151, 0.625, 0.1376], ["As", 0.385, 0.875, 0.1376], ["As", 0.6151, 0.125, 0.1376], ["As", 0.885, 0.375, 0.1376], ["As", 0.6151, 0.625, 0.1376], ["As", 0.885, 0.875, 0.1376], ["Ga", 0.0017, 0.9989, 0.0875], ["In", 0.2406, 0.2532, 0.0885], ["Ga", 0.0015, 0.5005, 0.0873], ["In", 0.2499, 0.7483, 0.0877], ["Ga", 0.4987, 0.0026, 0.0943], ["In", 0.7495, 0.2519, 0.0916], ["Ga", 0.4977, 0.502, 0.0909], ["In", 0.757, 0.7495, 0.0877], ["As", 0.1061, 0.372, 0.0366], ["As", 0.3794, 0.1154, 0.0486], ["As", 0.1282, 0.8773, 0.0356], ["As", 0.3802, 0.6126, 0.0418], ["As", 0.6191, 0.3842, 0.0466], ["As", 0.8745, 0.1241, 0.0437], ["As", 0.617, 0.89, 0.0484], ["As", 0.8928, 0.6246, 0.0378], ["Ga", 0.9461, 0.2737, 0.9955], ["In", 0.3061, 0.9701, 0.9912], ["Ga", 0.0411, 0.721, 0.9917], ["In", 0.2518, 0.4821, 0.9869], ["Ga", 0.4931, 0.2517, 0.01], ["In", 0.7098, 0.036, 0.9959], ["Ga", 0.5121, 0.749, 0.0086], ["In", 0.7449, 0.502, 0.9929], ["Al", 0.722, 0.8705, 0.7906], ["O", 0.8678, 0.8622, 0.793], ["Al", 0.6305, 0.3492, 0.677], ["Al", 0.4046, 0.3687, 0.9251], ["Al", 0.1169, 0.7703, 0.6381], ["O", 0.0543, 0.2488, 0.7925], ["O", 0.9972, 0.9203, 0.519], ["O", 0.0136, 0.7637, 0.6785], ["Al", 0.5086, 0.5702, 0.8756], ["Al", 0.6152, 0.463, 0.7949], ["Al", 0.1733, 0.4582, 0.8775], ["O", 0.2663, 0.4532, 0.6489], ["Al", 0.8208, 0.2532, 0.5653], ["Al", 0.5894, 0.6111, 0.5304], ["O", 0.8386, 0.3632, 0.9699], ["O", 0.3496, 0.0939, 0.5253], ["O", 0.8127, 0.3793, 0.7837], ["O", 0.6004, 0.3941, 0.6267], ["O", 0.7698, 0.7733, 0.9111], ["O", 0.7943, 0.0086, 0.942], ["O", 0.4824, 0.5276, 0.5117], ["O", 0.108, 0.6855, 0.5123], ["O", 0.8088, 0.7248, 0.6487], ["Al", 0.0336, 0.5529, 0.7553], ["O", 0.4393, 0.8839, 0.8704], ["O", 0.9942, 0.345, 0.6377], ["O", 0.8983, 0.9357, 0.8808], ["Al", 0.0438, 0.3385, 0.5259], ["Al", 0.5422, 0.5388, 0.6231], ["O", 0.8948, 0.6061, 0.7316], ["O", 0.2654, 0.5315, 0.5561], ["O", 0.165, 0.6363, 0.9681], ["O", 0.0175, 0.7607, 0.9351], ["Al", 0.8319, 0.2769, 0.9146], ["Al", 0.8658, 0.038, 0.6245], ["O", 0.5175, 0.4551, 0.9107], ["O", 0.534, 0.6933, 0.9068], ["Al", 0.2543, 0.1728, 0.5596], ["O", 0.6065, 0.3165, 0.7762], ["Al", 0.2665, 0.989, 0.6443], ["O", 0.2253, 0.857, 0.5368], ["Al", 0.9753, 0.9439, 0.7741], ["Al", 0.3769, 0.4366, 0.5368], ["O", 0.3151, 0.3606, 0.734], ["O", 0.9901, 0.4929, 0.8081], ["O", 0.5617, 0.1853, 0.5837], ["Al", 0.5362, 0.9855, 0.8514], ["O", 0.7775, 0.1472, 0.6001], ["Al", 0.9245, 0.0695, 0.9187], ["O", 0.3978, 0.2589, 0.6425], ["O", 0.6013, 0.0563, 0.8941], ["O", 0.0358, 0.7671, 0.5911], ["Al", 0.534, 0.5478, 0.7211], ["Al", 0.339, 0.7182, 0.6712], ["O", 0.4294, 0.839, 0.969], ["O", 0.8296, 0.7701, 0.5384], ["O", 0.0463, 0.7997, 0.8572], ["O", 0.6085, 0.7815, 0.7769], ["O", 0.4338, 0.4574, 0.5904], ["O", 0.042, 0.0286, 0.8131], ["O", 0.4415, 0.2392, 0.897], ["Al", 0.5715, 0.1816, 0.9205], ["O", 0.6339, 0.5809, 0.5815], ["O", 0.6122, 0.5934, 0.6707], ["Al", 0.2605, 0.2164, 0.7232], ["Al", 0.5625, 0.8702, 0.7367], ["O", 0.3571, 0.8646, 0.6481], ["O", 0.1647, 0.2379, 0.5188], ["O", 0.465, 0.915, 0.5732], ["Al", 0.3389, 0.9505, 0.5459], ["O", 0.6773, 0.9475, 0.8367], ["O", 0.2502, 0.1268, 0.7689], ["O", 0.5207, 0.0333, 0.6455], ["O", 0.3922, 0.2827, 0.5538], ["O", 0.2235, 0.6716, 0.6325], ["O", 0.9744, 0.5363, 0.6568], ["O", 0.1002, 0.886, 0.751], ["O", 0.6369, 0.6818, 0.9856], ["O", 0.0452, 0.4583, 0.5642], ["O", 0.693, 0.9489, 0.7421], ["Al", 0.3569, 0.4611, 0.8147], ["Al", 0.674, 0.4308, 0.8953], ["O", 0.5605, 0.0952, 0.4963], ["O", 0.2219, 0.4248, 0.8285], ["O", 0.0955, 0.6696, 0.7816], ["Al", 0.9086, 0.7756, 0.8921], ["O", 0.5192, 0.4019, 0.7062], ["O", 0.7992, 0.1532, 0.745], ["O", 0.6171, 0.8088, 0.6104], ["O", 0.7222, 0.5593, 0.5103], ["Al", 0.0856, 0.8116, 0.5413], ["O", 0.2858, 0.7933, 0.8028], ["O", 0.1595, 0.2834, 0.6873], ["Al", 0.4989, 0.8887, 0.6344], ["Al", 0.7668, 0.529, 0.5623], ["O", 0.3988, 0.3436, 0.9788], ["O", 0.1185, 0.4541, 0.4921], ["O", 0.3013, 0.0568, 0.9378], ["O", 0.945, 0.2004, 0.945], ["Al", 0.1305, 0.5509, 0.5333], ["O", 0.8772, 0.5991, 0.5866], ["Al", 0.2831, 0.487, 0.7052], ["O", 0.2708, 0.4351, 0.9208], ["O", 0.5745, 0.1516, 0.9748], ["O", 0.7526, 0.2104, 0.5184], ["Al", 0.2546, 0.3036, 0.6443], ["Al", 0.6484, 0.114, 0.631], ["Al", 0.4796, 0.1579, 0.5384], ["O", 0.0668, 0.0453, 0.9047], ["O", 0.4471, 0.0838, 0.8223], ["O", 0.1388, 0.9162, 0.6551], ["O", 0.9337, 0.9769, 0.7194], ["O", 0.8304, 0.1439, 0.8829], ["Al", 0.1529, 0.6994, 0.9167], ["O", 0.561, 0.8174, 0.6843], ["Al", 0.1425, 0.1455, 0.8092], ["O", 0.7569, 0.0291, 0.662], ["O", 0.8179, 0.9906, 0.4891], ["O", 0.919, 0.6344, 0.864], ["Al", 0.2123, 0.0672, 0.8964], ["Al", 0.0506, 0.6628, 0.835], ["O", 0.4459, 0.9548, 0.7445], ["O", 0.6267, 0.5041, 0.8471], ["Al", 0.753, 0.0071, 0.8833], ["Al", 0.9317, 0.4841, 0.8651], ["Al", 0.3813, 0.2086, 0.8465], ["Al", 0.4553, 0.1454, 0.677], ["Al", 0.736, 0.277, 0.7537], ["Al", 0.3092, 0.5586, 0.6101], ["Al", 0.8784, 0.7515, 0.5946], ["O", 0.8157, 0.3971, 0.5796], ["O", 0.9953, 0.0964, 0.6329], ["O", 0.2084, 0.9543, 0.8605], ["O", 0.9671, 0.4093, 0.733], ["Al", 0.8079, 0.4806, 0.7385], ["O", 0.2356, 0.1709, 0.8551], ["O", 0.9284, 0.3625, 0.4863], ["Al", 0.0489, 0.4098, 0.6857], ["Al", 0.9635, 0.3548, 0.7854], ["O", 0.3912, 0.5934, 0.7053], ["Al", 0.0513, 0.8984, 0.6997], ["O", 0.5958, 0.7538, 0.5189], ["O", 0.391, 0.899, 0.4901], ["O", 0.694, 0.9646, 0.5486], ["O", 0.2684, 0.0378, 0.591], ["O", 0.2832, 0.7682, 0.9029], ["O", 0.4281, 0.6419, 0.6275], ["Al", 0.0486, 0.9479, 0.8605], ["Al", 0.7025, 0.0709, 0.5107], ["O", 0.6033, 0.2048, 0.6722], ["Al", 0.9138, 0.6559, 0.6805], ["O", 0.4355, 0.1861, 0.7328], ["Al", 0.427, 0.7971, 0.9162], ["Al", 0.3967, 0.0709, 0.7687], ["Al", 0.2979, 0.8407, 0.8518], ["O", 0.1446, 0.6077, 0.874], ["Al", 0.9473, 0.469, 0.6072], ["Al", 0.1989, 0.7735, 0.7611], ["O", 0.1837, 0.247, 0.6011], ["Al", 0.4616, 0.3327, 0.7544], ["O", 0.0386, 0.4129, 0.8904], ["O", 0.8702, 0.9122, 0.5948], ["O", 0.3552, 0.3892, 0.4824], ["O", 0.2439, 0.7554, 0.7106], ["Al", 0.8477, 0.9179, 0.5395], ["Al", 0.659, 0.7324, 0.6561], ["Al", 0.0362, 0.2215, 0.6119], ["O", 0.3007, 0.1006, 0.6807], ["O", 0.8184, 0.3951, 0.8781], ["O", 0.7532, 0.3678, 0.7061], ["O", 0.9704, 0.2394, 0.5609], ["O", 0.6731, 0.2885, 0.9158], ["Al", 0.7912, 0.0323, 0.716], ["O", 0.6701, 0.54, 0.7518], ["O", 0.7166, 0.5415, 0.9299], ["Al", 0.6726, 0.6845, 0.9323], ["O", 0.4086, 0.3141, 0.8106], ["Al", 0.4869, 0.3132, 0.6027], ["Al", 0.5952, 0.8555, 0.5587], ["O", 0.4703, 0.49, 0.7751], ["O", 0.1391, 0.5138, 0.7164], ["O", 0.3895, 0.5712, 0.8478]]}, "definitions": "The barrier for holes is the channel's valence edge less the insulator's, and that for electrons is the insulator's conduction edge less the channel's. By our own rule, the glass's valence edge passes over one filled level for every 20 anions, which in oxides usually puts it 0.2 to 0.7 eV under the highest, and with nitrogen can put it further. Its conduction edge passes over up to as many empty levels that are spread over fewer than ten atoms.", "run_times": ["r²SCAN and HSE06 on the channel's crystal in our DFT code (8 atoms): 279 s on 16 vCPUs (AMD EPYC).", "melt, quench and vibrations of the glass with PET-MAD, 6 runs (125 atoms): 1,840 to 2,189 s each on 4 vCPUs (Intel Xeon).", "r²SCAN relaxation of the glass in our DFT code, 6 runs (125 atoms): 111 to 282 s each on 16 vCPUs (AMD EPYC, Intel Xeon).", "levels of the glass in our DFT code, once with HSE06 and twice with dielectric-dependent PBE0, 6 runs (125 atoms): 141 to 354 s each on 16 vCPUs (AMD EPYC, Intel Xeon).", "melt and quench of the insulator on the channel with PET-MAD, 4 runs (270 atoms): 968 to 1,706 s each on 16 vCPUs (AMD EPYC, Intel Xeon).", "r²SCAN dynamics of the stack in our DFT code, 156 runs (270 atoms): 888 to 6,312 s each on 16 vCPUs (AMD EPYC, Intel Xeon).", "r²SCAN relaxation of the stack in our DFT code, 8 runs (270 atoms): 212 to 623 s each on 16 vCPUs (AMD EPYC, Intel Xeon)."]}